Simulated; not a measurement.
{"formula": "CaTi2O5", "space_group": "Pmmn", "property": "electronic permittivity and Born charges", "method": {"name": "HSE06 perturbation theory, with the ions held, on the structure from r²SCAN", "program": "dft", "known_error": "In our tests of HSE06 on 19 crystals without moments, the electronic permittivity was typically 2% from the measured one, and at worst 35% too low."}, "notes": ["The indices and the reflectance, at normal incidence, hold well below the gap and above the vibrations, and the polarisability is by Clausius and Mossotti's relation. A single permittivity is a mean over directions, and the single index and the reflectance follow from the mean electronic permittivity. The principal indices are listed lowest first, and the birefringence is their spread.", "Tensors have x along a and y in the plane of a and b, and a Born tensor is that of the atom at its site's listed position, with a row for each direction of the field. An element's sites are numbered in the structure's order.", "The structure's stability wasn't tested in HSE06.", "The remaining notes are on the crystal's structure and ground state.", "In a wide-gap oxide of Ti, V, Nb, Ta, Mo or W, the gap in r²SCAN is typically 0 to 15% below the measured edge of absorption, by our tests."], "structure": {"origin_choice": 2, "cell": {"a": 3.607, "b": 11.599, "c": 4.902}, "sites": [["Ca", "2a", 0.25, 0.25, 0.1376], ["Ti", "4e", 0.25, 0.5982, 0.394], ["O", "2b", 0.25, 0.75, 0.54], ["O", "4e", 0.25, 0.0757, 0.4676], ["O", "4e", 0.25, 0.6271, 0.0525]], "relaxed_in": "r²SCAN", "starting_structure": "a calculated one from the Materials Project"}, "values": {"electronic_permittivity": 3.72, "refractive_index": 1.93, "principal_refractive_indices": [1.896, 1.936, 1.955], "birefringence": 0.059, "reflectance_below_the_gap": 0.101, "electronic_polarisability_Å3_per_formula_unit": 11.6, "electronic_permittivity_tensor": [[3.75, 0, 0], [0, 3.82, 0], [0, 0, 3.59]], "born_charges_e": [{"site": "Ca", "mean": 2.55, "tensor": [[2.57, 0, 0], [0, 2.26, 0], [0, 0, 2.81]]}, {"site": "Ti", "mean": 4.23, "tensor": [[4.4, 0, 0], [0, 4.73, -0.09], [0, 0.02, 3.57]]}, {"site": "O1", "mean": -2.51, "tensor": [[-1.61, 0, 0], [0, -4.15, 0], [0, 0, -1.76]]}, {"site": "O2", "mean": -2.46, "tensor": [[-3.67, 0, 0], [0, -2.53, -0.34], [0, -0.15, -1.18]]}, {"site": "O3", "mean": -1.79, "tensor": [[-1.21, 0, 0], [0, -1.25, 0.52], [0, 0.4, -2.91]]}]}, "ground_state": {"method": "r²SCAN", "program": "dft", "energy_above_hull_meV_per_atom": 24, "magnetic_order": "none"}, "notes_on_the_results": {"notes": ["The remaining notes are on the crystal's structure and ground state.", "The crystal lies 24 meV per atom above another structure of this formula, one built by analogy with a form of CaGe₂O₅, in space group Pbam."]}, "run_times": {"this_property": ["HSE06 single point (16 atoms, 12 k-points): 7 s on 16 vCPUs (AMD EPYC).", "HSE06 DFPT permittivity and Born charges with their ground state (16 atoms, 12 k-points, further k-points of its own for the field's response): 34 s on 16 vCPUs (AMD EPYC).", "Together these used 11 vCPU-minutes."]}}